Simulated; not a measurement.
{"formula": "Mg2CoZn", "space_group": "Imm2", "property": "Bader charges", "method": {"name": "r²SCAN, with Bader's analysis of the density", "program": "our DFT code", "known_error": "In our tests on over 100 crystals, our DFT code's and VASP's mean charges of an element differed by 0.01 e in the median, and by about 0.3 e at most, in perchlorates, where our DFT code's match a calculation with all the electrons."}, "notes": ["A Bader charge is not an oxidation state: in a salt it's usually smaller, and in an alloy it also counts how the atoms share the space.", "Our own script averages the atoms' charges, and gives any maximum of the density on a bond between two like atoms of a non-metal or metalloid to those atoms.", "Electrons between the atoms, as in an electride, count as an atom's unless the density has a maximum there.", "The remaining notes are on the crystal's structure and ground state.", "r²SCAN puts the magnetic metals Cr, Fe and Co too low in energy beside many of their compounds, so one that has been made can seem unstable, most of all where that element is among its competing phases.", "r²SCAN can give a metal moments that are too large, or that the real one lacks, and can choose the wrong order."], "structure": {"cell": {"a": 3.179, "b": 4.445, "c": 9.065}, "sites": [["Mg", "2a", 0, 0, 0], ["Mg", "2b", 0, 0.5, 0.2175], ["Co", "2a", 0, 0, 0.4738], ["Zn", "2b", 0, 0.5, 0.7658]], "relaxed_in": "r²SCAN", "starting_structure": "a calculated one from the Alexandria database"}, "values": {"mean_charges_e": {"Mg": 1.51, "Co": -1.7, "Zn": -1.32}, "mean_basin_volumes_Å3": {"Mg": 6.3, "Co": 26.5, "Zn": 24.9}}, "ground_state": {"method": "r²SCAN", "program": "our DFT code", "energy_above_hull_meV_per_atom": 95, "magnetic_order": "antiferromagnetic"}, "run_times": {"this_property": ["Our DFT code, r²SCAN single point with Bader charges (8 atoms, 800 k-points, spin-polarised): 52 s on 16 vCPUs (AMD EPYC)."]}}